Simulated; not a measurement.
{"formula": "Ca3ReH7", "space_group": "P6_3/mmc", "property": "relaxed structure and formation energy", "method": {"name": "r²SCAN", "program": "dft", "known_error": "On compounds other than oxides and halides in our tests, it missed measured formation enthalpies by 0.06 eV per atom and volumes by 1.6% on average. Its competing phases and elements may have used any of our builds. Put on one zero, their energies agreed within 0.13 meV per atom in nine of ten, but about one magnetic run in fifty ended in another state."}, "notes": ["A learned potential took the relaxation's first steps, and DFT finished it. No distortion of lower symmetry was looked for, except any that an order of spins or orbitals brings, so the crystal may be unstable against one.", "The values with spin–orbit coupling rest on a further run, with no atom moved. All the others leave it out.", "The hull is built from a list of measured and predicted phases of these elements, in the same method. Most of those were relaxed by a learned potential and then loosely by DFT, which in a few left the potential's cell as it was.", "In our tests the cohesive energies of 22 transition metals missed by 0.4 eV per atom on average, and a compound carries its elements' errors in proportion.", "The formation energy leaves out zero-point energy, which matters with so much hydrogen.", "A label such as Ca1 counts that element's sites, in the structure's order.", "The formation energy is relative to fcc Ca, hcp Re and H₂ molecules.", "Our list of phases has no other structure of this formula, so none was compared.", "The gap in r²SCAN is typically 20 to 30% too narrow, by our tests.", "With spin–orbit coupling a gap in r²SCAN is usually too narrow, so it needn't be nearer the real one than the gap without."], "structure": {"cell": {"a": 5.201, "c": 12.107}, "sites": [["Ca", "2b", 0, 0, 0.25], ["Ca", "4f", "1/3", "2/3", 0.0639], ["Re", "2a", 0, 0, 0], ["H", "2c", "1/3", "2/3", 0.25], ["H", "12k", 0.1588, 0.3176, 0.5879]], "relaxed_in": "r²SCAN", "before_relaxation": {"source": "a guess, made by putting other elements into another crystal's structure, and relaxing or resizing it with learned potentials", "space_group": "P6_3/mmc", "cell": {"a": 5.163, "c": 12.137}, "sites": [["Ca", "2b", 0, 0, 0.25], ["Ca", "4f", "1/3", "2/3", 0.0647], ["Re", "2a", 0, 0, 0], ["H", "2c", "1/3", "2/3", 0.25], ["H", "12k", 0.1594, 0.3188, 0.589]]}}, "values": {"formation_energy_eV_per_atom": -0.563, "energy_above_hull_meV_per_atom": 0, "cohesive_energy_eV_per_atom": 3.3, "band_gap_eV": 1.63, "gap_is_direct": true, "least_direct_gap_eV": 1.63, "density_g_per_cm3": 3.67, "volume_Å3_per_atom": 12.89, "magnetic_order": "none", "formation_energy_with_spin_orbit_eV_per_atom": -0.554, "band_gap_with_spin_orbit_eV": 1.47, "least_direct_gap_with_spin_orbit_eV": 1.52, "dimensions_of_bonding": 3, "is_polar": false, "nearest_neighbours_Å": {"Re–H": 1.78, "Ca–H": 2.25}, "neighbours": {"Ca1": "6 H at 2.43 Å", "Ca2": "10 H (1 at 2.25, 3 at 2.42 and 6 at 2.62 Å)", "Re": "6 H at 1.78 Å [ReH₆ octahedron]", "H1": "2 Ca at 2.25 Å (180° apart)", "H2": "1 Re at 1.78 Å and 4 Ca (1 at 2.42, 1 at 2.43 and 2 at 2.62 Å)"}, "shortest_distances_of_other_pairs_Å": {"Ca–Re": 3.03, "Ca–Ca": 3.38}, "lowest_mixture_of_other_formulas": [{"formula": "CaH2", "space_group": "Pnma", "share_of_atoms": 0.779, "formation_energy_eV_per_atom": -0.673, "structure_is_from": "the Materials Project"}, {"formula": "CaReH9", "space_group": "P6_3/mmc", "share_of_atoms": 0.143, "formation_energy_eV_per_atom": -0.27, "structure_is_by_analogy": true}, {"formula": "Re", "share_of_atoms": 0.078}], "energy_above_that_mixture_meV_per_atom": 0}, "notes_on_the_results": {"notes": ["Through its 6 H, Ca1 shares faces with 2 Re, edges with 6 Ca, and corners with 6 Ca (Ca–H–Ca 176°). Through its 10 H, Ca2 shares faces with 3 Ca and 3 Re, edges with 3 Ca, and corners with 10 Ca. Through its 6 H, Re shares faces with 8 Ca.", "The relaxed crystal is itself among the listed phases, one built by analogy with a form of Mg₃ReH₇.", "No moments survive from a start with parallel spins.", "The band gap is direct, at M."]}, "run_times": {"relaxation_and_ground_state": ["The learned potential PET-MAD, first guess at the structure, which DFT may not use (22 atoms): 18 s on 4 vCPUs (AMD EPYC).", "r²SCAN single point, 3 runs (22 atoms): from 9 s (32 k-points) to 24 s (50 k-points, spin-polarised) on 4 vCPUs (Intel Xeon), summing to 48 s.", "r²SCAN relaxation (22 atoms, 50 k-points, 6 steps): 19 s on 4 vCPUs (Intel Xeon).", "r²SCAN single point with band energies (22 atoms, 50 k-points, bands at 37 k-points): 14 s on 16 vCPUs (AMD EPYC).", "r²SCAN single point with band energies (22 atoms, 50 k-points, bands at 5 k-points): 14 s on 4 vCPUs (Intel Xeon).", "r²SCAN+SOC single point with band energies, 2 runs (22 atoms, 32 k-points): 6 s (with a search for the band edges over many further k-points) and 10 s (bands at 7 k-points) on 16 vCPUs.", "Together these used 15 vCPU-minutes."]}}